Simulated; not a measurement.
{"formula": "Sr3Ga2TaO9", "space_group": "P-3m1", "property": "relaxed structure and formation energy", "method": {"name": "r²SCAN", "program": "dft", "known_error": "On oxides and halides in our tests, it missed measured formation enthalpies by 0.07 eV per atom and volumes by 1% on average. Its competing phases and elements may have used any of our builds. Put on one zero, their energies agreed within 0.13 meV per atom in nine of ten, but about one magnetic run in fifty ended in another state."}, "notes": ["A learned potential took the relaxation's first steps, and DFT finished it. No distortion of lower symmetry was looked for, except any that an order of spins or orbitals brings, so the crystal may be unstable against one.", "The values with spin–orbit coupling rest on a further run, with no atom moved and the spins started along c. All the others leave it out.", "The hull is built from a list of measured and predicted phases of these elements, in the same method. Most of those were relaxed by a learned potential and then loosely by DFT, which in a few left the potential's cell as it was.", "In our tests the cohesive energies of 22 transition metals missed by 0.4 eV per atom on average, and a compound carries its elements' errors in proportion.", "The states at the Fermi level are averaged over about 0.1 eV.", "A label such as Sr1 counts that element's sites, in the structure's order.", "Our list of phases has no other structure of this formula, so none was compared.", "r²SCAN can give a metal moments that are too large, or that the real one lacks, and can choose the wrong order."], "caution": "Some of these results are doubtful; see the notes after them.", "structure": {"cell": {"a": 5.543, "c": 6.869}, "sites": [["Sr", "1a", 0, 0, 0], ["Sr", "2d", "1/3", "2/3", 0.3215], ["Ga", "2d", "1/3", "2/3", 0.8322], ["Ta", "1b", 0, 0, 0.5], ["O", "3e", 0.5, 0, 0], ["O", "6i", 0.1669, 0.8331, 0.6666]], "relaxed_in": "r²SCAN", "before_relaxation": {"source": "a calculated one from the Alexandria database", "space_group": "P-3m1", "cell": {"a": 5.614, "c": 6.939}, "sites": [["Sr", "1a", 0, 0, 0], ["Sr", "2d", "1/3", "2/3", 0.3186], ["Ga", "2d", "1/3", "2/3", 0.8331], ["Ta", "1b", 0, 0, 0.5], ["O", "3e", 0.5, 0, 0], ["O", "6i", 0.1665, 0.8335, 0.6663]]}}, "values": {"formation_energy_eV_per_atom": -2.762, "energy_above_hull_meV_per_atom": 57, "cohesive_energy_eV_per_atom": 5.73, "band_gap_eV": 0.0, "states_at_fermi_level_per_eV_per_atom": 0.2, "unenhanced_sommerfeld_coefficient_mJ_per_K2_per_mol_of_atoms": 0.48, "density_g_per_cm3": 6.61, "volume_Å3_per_atom": 12.19, "magnetic_order": "antiferromagnetic", "kind_of_order_is_decided_in_this_method": false, "net_moment_μB_per_formula_unit": 0.0, "formation_energy_with_spin_orbit_eV_per_atom": -2.761, "band_gap_with_spin_orbit_eV": 0.0, "states_at_fermi_level_with_spin_orbit_per_eV_per_atom": 0.2, "dimensions_of_bonding": 3, "is_polar": false, "nearest_neighbours_Å": {"Ga–O": 1.96, "Ta–O": 1.97, "Sr–O": 2.73}, "neighbours": {"Sr1": "12 O (6 at 2.77 and 6 at 2.80 Å) [SrO₁₂ cuboctahedron]", "Sr2": "12 O (3 at 2.73, 6 at 2.77 and 3 at 2.86 Å) [SrO₁₂ cuboctahedron]", "Ga": "6 O (3 at 1.96 and 3 at 1.97 Å) [GaO₆ octahedron]", "Ta": "6 O at 1.97 Å [TaO₆ octahedron]", "O1": "2 Ga at 1.97 Å (180° apart) and 4 Sr (2 at 2.73 and 2 at 2.77 Å)", "O2": "1 Ga at 1.96 Å, 1 Ta at 1.97 Å (Ga–O–Ta 180°) and 4 Sr (2 at 2.77, 1 at 2.80 and 1 at 2.86 Å)"}, "shortest_distances_of_other_pairs_Å": {"Sr–Ga": 3.36, "Sr–Ta": 3.43, "Sr–Sr": 3.89, "Ga–Ta": 3.93, "Ga–Ga": 3.94}, "lowest_mixture_of_other_formulas": [{"formula": "Sr2GaTaO6", "space_group": "I4/m", "share_of_atoms": 0.667, "formation_energy_eV_per_atom": -3.051, "structure_is_from": "the Materials Project"}, {"formula": "Sr3Ga4O9", "space_group": "P-1", "share_of_atoms": 0.267, "formation_energy_eV_per_atom": -2.548, "structure_is_from": "the Materials Project"}, {"formula": "SrO2", "space_group": "C2/c", "share_of_atoms": 0.05, "formation_energy_eV_per_atom": -2.097, "structure_is_from": "OQMD"}, {"formula": "O2", "space_group": "C2/m", "share_of_atoms": 0.017, "formation_energy_eV_per_atom": -0.028, "structure_is_from": "the Materials Project"}], "energy_above_that_mixture_meV_per_atom": 57}, "notes_on_the_results": {"notes": ["Through its 12 O, Sr1 shares faces with 6 Sr, 6 Ga and 2 Ta, and corners with 12 Sr. Through its 12 O, Sr2 shares faces with 6 Sr, 5 Ga and 3 Ta, and corners with 12 Sr. Through its 6 O, Ga shares faces with 8 Sr, and corners with 3 Ga (Ga–O–Ga 180°) and 3 Ta. Through its 6 O, Ta shares faces with 8 Sr, and corners with 6 Ga.", "The formation energy is relative to fcc Sr (ferromagnetic in r²SCAN, unlike the real metal; the moments lower that metal by about 8 meV per Sr atom), α-Ga, bcc Ta and O₂ molecules.", "The SrO₂ in the mixture lies 9 meV per atom below a measured form, which is in space group I4/mmm (COD 1010114).", "The magnetic order is undecided, since the lowest states are too close to rank with confidence.", "Its Fermi level lies about 0.2 eV below a gap of about 4.4 eV, with 2 holes between them for every 30 atoms. The crystal's carriers and moments are those of holes in its anions' p bands. A functional without exact exchange spreads such holes too far, and so can a hybrid on the same symmetric structure. A real crystal would probably trap them, on single anions or in bonds between two, and not be a magnetic metal."]}, "run_times": {"relaxation_and_ground_state": ["The learned potential PET-MAD, first guess at the structure, which DFT may not use (15 atoms): 21 s on 4 vCPUs (Intel Xeon).", "r²SCAN single point, 4 runs (15 atoms): from 8 s (135 k-points, light settings) to 13 s (144 k-points, spin-polarised, light settings) on 4 vCPUs (AMD EPYC), summing to 43 s.", "r²SCAN single point, 8 runs (spin-polarised): from 9 s to 33 s (both of those: 30 atoms, 72 k-points, light settings) on 16 vCPUs (AMD EPYC), summing to 2.5 min.", "r²SCAN relaxation (15 atoms, 288 k-points, spin-polarised, 5 steps): 18 s on 16 vCPUs (AMD EPYC).", "r²SCAN single point with band energies (30 atoms, 243 k-points, bands at 69 k-points, spin-polarised): 42 s on 16 vCPUs (AMD EPYC).", "r²SCAN single point with density of states (30 atoms, 81 k-points, 648-point k-mesh for the density of states, spin-polarised): 39 s on 16 vCPUs (AMD EPYC).", "r²SCAN+SOC single point with density of states (30 atoms, 81 k-points, 648-point k-mesh for the density of states): 1.8 min on 16 vCPUs (AMD EPYC).", "Together these used 99 vCPU-minutes."]}}